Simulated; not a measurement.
{"material": "amorphous Hf₅₀Ba₂₄Si₁₈Zr₈ oxynitride with 22% N", "nominal_atomic_percent": {"Ba": 9.28, "Hf": 19.34, "N": 13.49, "O": 47.83, "Si": 6.96, "Zr": 3.09}, "how_its_cells_were_made": "The learned potential PET-MAD-S 1.6 cooled 6 melts of about 101 atoms (starting temperature 4400 to 4500 K) at 97 to 99 K/ps, with its pressure corrected to DFT's, to 45% of their starting temperature, and then to 300 K in a few ps. VASP, in r²SCAN+rVV10 without spin, then relaxed each glass's atoms and volume at 0 K. Springs kept the hot anions from pairing. So fast a quench leaves more disorder than a real glass has, and the composition may really crystallise or unmix.", "cells": 6, "density": {"method": "The volume that VASP's r²SCAN+rVV10 gave after the learned potential's quench.", "known_error": "It was 4% from the measured density (root mean square) in 45 oxide glasses and dense films.", "g_per_cm3": 6.89}, "thermal_conductivity": {"method": "Calculated by the harmonic theory of Allen and Feldman, in r²SCAN+rVV10 without spin, by our plane-wave PAW DFT code. That relaxed each cell's atoms again at its volume, to 0.003 eV/Å, and found its force constants by perturbation theory, at 500 eV and Γ. They were interpolated to 4×4×4 wavevectors, with the long-ranged forces of the Born charges. A mode's diffusivity sums its couplings to the others by the heat flux, and we gave that sum's delta function a Gaussian's standard deviation of 1 to 1.1 meV, which is four spacings of the lower half of the modes. The modes have Bose–Einstein statistics, and the structure is frozen at every temperature. Anharmonicity, the long free paths of sound waves, any electrons' heat and a film's interfaces are left out.", "known_error": "It usually reads low, and it failed its check on films. For about 55 bulk oxide glasses at room temperature, it gave a median 0.8 of the measured value, and 0.65 to 1.1 for eight in ten. About a quarter of those were measured as diffusivities, which we multiplied by our own heat capacities. For 19 oxide and nitride films the median was 0.8 too, but that range was 0.5 to 1.6, and it predicted the changes between one laboratory's films no better than assuming none. In–Zn and In–Ga–Zn oxides read 0.45 to 0.75, and no oxide of Hf or Zr could be checked. Other temperatures are nearly unchecked, and the cold values can be much lower still, as Si₃N₄'s was at 100 K.", "numerical_tests": "In tests on three to fourteen oxide cells each, other k-points, a higher cutoff or HSE06 moved the value at 300 K by under 2%. Twice the atoms moved Al₂O₃'s by 2%, and SiO₂'s by −1 ± 8%. VASP's force constants, with our own sum, agreed within 3% in two cells.", "cautions": ["Some of these results are doubtful; see the notes after them."], "at_300_k_w_per_m_k": 0.571, "its_standard_error_over_the_cells": 0.008, "by_cell_at_300_k_w_per_m_k": {"1": 0.568, "2": 0.573, "3": 0.586, "4": 0.594, "5": 0.537, "6": 0.566}, "thermal_diffusivity_at_300_k_mm2_per_s": 0.273, "by_temperature_w_per_m_k": {"100 K": 0.316, "150 K": 0.411, "200 K": 0.481, "250 K": 0.533, "300 K": 0.571, "400 K": 0.619, "500 K": 0.646, "600 K": 0.663}, "notes_on_the_results": {"cautions": ["In cell 4, some interpolated modes away from Γ are imaginary, and are left out."]}}, "minimum_thermal_conductivity": {"method": "Cahill and Pohl's formula, for comparison, with the speeds of sound from Voigt's averages of VASP's r²SCAN+rVV10 elastic constants. For those a learned potential proposed how the ions follow a strain.", "known_error": "For about 75 oxides and nitrides, the value at 300 K was a median 1.0 times the measured one, and 0.7 to 1.6 for eight in ten. Such cells' Young's moduli average about a fifth under the measured ones, so the speeds are probably a tenth low.", "longitudinal_and_transverse_speeds_km_per_s": [4.36, 2.29], "at_300_k_w_per_m_k": 0.76, "at_high_temperature_w_per_m_k": 0.82}, "thermodynamics": {"method": "Our harmonic sums over the same r²SCAN+rVV10 modes of our DFT code, at constant volume.", "known_error": "They weren't checked against measurements. They leave out anharmonicity, expansion, the glass transition and the configurational entropy.", "heat_capacity_j_per_g_k": {"100 K": 0.14, "150 K": 0.198, "200 K": 0.243, "250 K": 0.277, "300 K": 0.303, "400 K": 0.337, "500 K": 0.358, "600 K": 0.37}, "vibrational_entropy_at_300_k_j_per_k_and_mole_of_atoms": 21.7, "zero_point_energy_mev_per_atom": 69.3}, "vibrations": {"method": "Our sums over the same harmonic r²SCAN+rVV10 modes and Allen–Feldman diffusivities of our DFT code, with the cells pooled. A participation ratio is 1 where all atoms share a mode's energy equally.", "known_error": "They weren't checked against measurements. In four cells of various glasses, VASP's wavenumbers agreed within about 5 cm⁻¹ (root mean square). So small a cell describes the lowest band poorly, and overstates a localised mode's participation ratio.", "columns": ["per cent of the modes", "their mean diffusivity in mm²/s", "per cent of the conductivity at 300 K", "their mean participation ratio at Γ", "per cent of the infrared intensity at Γ, by the Born charges of every cell"], "by_wavenumber_per_cm": {"0 to 100": [14.1, 0.438, 30.0, 0.2, 1.2], "100 to 200": [18.8, 0.281, 24.8, 0.28, 5.0], "200 to 300": [14.3, 0.213, 13.2, 0.31, 11.1], "300 to 400": [11.4, 0.217, 9.6, 0.28, 16.5], "400 to 500": [11.9, 0.226, 9.0, 0.25, 19.3], "500 to 600": [10.8, 0.244, 7.5, 0.25, 16.3], "600 to 700": [5.8, 0.26, 3.6, 0.2, 8.5], "700 to 800": [5.0, 0.154, 1.4, 0.13, 6.5], "800 to 900": [3.9, 0.107, 0.6, 0.09, 6.3], "900 to 1000": [3.0, 0.088, 0.3, 0.05, 6.5], "1000 to 1100": [0.9, 0.054, 0.0, 0.03, 2.0], "1100 to 1200": [0.1, 0.03, 0.0, 0.02, 0.3], "1200 to 1300": [0.1, 0.067, 0.0, 0.02, 0.6]}}, "dielectric_response": {"method": "Perturbation theory in r²SCAN+rVV10 by our DFT code, on a shifted 2×2×2 mesh, with the ions' part from the harmonic modes at Γ. One soft mode can dominate that part in a cell, so these are medians over every cell.", "known_error": "These weren't themselves checked against measurements. In 356 oxide cells both constants were a median 2% above those of a method in VASP, whose static constant erred by about 25% against measured oxides. That one was 1.6 to 1.8 times too high for five of nine films with much La or Zr, and only 0.4 to 0.6 of the four highest measured constants, those of Nb₂O₅, SrTa₂O₆, LaLuO₃ and a bismuth borate.", "electronic_dielectric_constant": 4.1, "static_dielectric_constant": 15.7, "mean_born_charges_e": {"Ba": 2.83, "Hf": 4.49, "N": -2.78, "O": -2.34, "Si": 3.2, "Zr": 4.57}}, "run_times": ["r²SCAN+rVV10 relaxation, perturbation theory with a field and Allen–Feldman sums in our DFT code, 6 runs (96 to 103 atoms): 687 to 897 s each on 16 vCPUs (AMD EPYC)."]}